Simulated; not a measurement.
{"formula": "PbTaF7", "space_group": "P2_1/m", "property": "dielectric response", "method": {"name": "r²SCAN perturbation theory, at 0 K", "program": "dft", "known_error": "In our tests of r²SCAN on salts of Pb or Bi, without spin–orbit coupling, the static permittivity was typically 17% from the measured one and up to 68% (12 crystals), and no electronic permittivity under 10 was compared with a measurement."}, "notes": ["The indices and the reflectance, at normal incidence, hold well below the gap and above the vibrations, and the polarisability is by Clausius and Mossotti's relation. A single permittivity is a mean over directions, and the single index and the reflectance follow from the mean electronic permittivity. The principal indices are listed lowest first, and the birefringence is their spread.", "Tensors have x along a and y in the plane of a and b, and a Born tensor is that of the atom at its site's listed position, with a row for each direction of the field. An element's sites are numbered in the structure's order.", "The listed frequencies are harmonic, at Γ and transverse, with each degenerate set given once. Stability away from Γ wasn't calculated.", "The remaining notes are on the crystal's structure and ground state.", "The gap of a halide in r²SCAN is typically 25 to 35% too narrow, by our tests.", "With spin–orbit coupling a gap in r²SCAN is usually too narrow, so it needn't be nearer the real one than the gap without."], "structure": {"cell": {"a": 4.9, "b": 7.32, "c": 6.79, "beta": 93.92}, "sites": [["Pb", "2e", 0.0147, 0.25, 0.3187], ["Ta", "2e", 0.4639, 0.25, 0.7841], ["F", "2e", 0.1614, 0.25, 0.9488], ["F", "2e", 0.5937, 0.25, 0.5118], ["F", "2e", 0.6381, 0.25, 0.0543], ["F", "4f", 0.1969, 0.0774, 0.6403], ["F", "4f", 0.3264, 0.5303, 0.2097]], "relaxed_in": "r²SCAN", "starting_structure": "a calculated one from the Materials Project"}, "values": {"static_permittivity": 19.1, "electronic_permittivity": 2.85, "ionic_permittivity": 16.2, "refractive_index": 1.69, "principal_refractive_indices": [1.673, 1.678, 1.711], "birefringence": 0.038, "reflectance_below_the_gap": 0.065, "electronic_polarisability_Å3_per_formula_unit": 11.1, "static_permittivity_tensor": [[17.5, 0, -0.5], [0, 22.9, 0], [-0.5, 0, 16.8]], "electronic_permittivity_tensor": [[2.82, 0, 0.03], [0, 2.8, 0], [0.03, 0, 2.92]], "born_charges_e": [{"site": "Pb", "mean": 3.47, "tensor": [[3.37, 0, -0.07], [0, 3.42, 0], [0.07, 0, 3.62]]}, {"site": "Ta", "mean": 5.56, "tensor": [[5.5, 0, 0.37], [0, 5.24, 0], [0.1, 0, 5.94]]}, {"site": "F1", "mean": -1.22, "tensor": [[-1.52, 0, 0.75], [0, -0.52, 0], [0.89, 0, -1.63]]}, {"site": "F2", "mean": -1.32, "tensor": [[-1.46, 0, 0.76], [0, -0.63, 0], [0.74, 0, -1.89]]}, {"site": "F3", "mean": -1.32, "tensor": [[-1.12, 0, -0.91], [0, -0.57, 0], [-0.89, 0, -2.28]]}, {"site": "F4", "mean": -1.39, "tensor": [[-1.27, -0.64, -0.52], [-0.61, -1.66, -0.14], [-0.48, -0.15, -1.26]]}, {"site": "F5", "mean": -1.19, "tensor": [[-1.12, -0.83, 0.06], [-0.85, -1.82, 0.08], [0.03, 0.04, -0.63]]}], "infrared_active_frequencies_cm-1": [56, 67, 77, 80, 103, 109, 130, 156, 253, 257, 273, 276, 282, 307, 330, 337, 372, 413, 435, 466, 473, 563, 577, 649], "permittivity_that_each_adds": [5.81, 3.76, 0.04, 2.63, 0.06, 1.43, 0.0, 0.02, 0.39, 0.38, 0.03, 0.43, 0.01, 0.02, 0.07, 0.03, 0.01, 0.11, 0.06, 0.29, 0.26, 0.22, 0.15, 0.01], "other_optical_frequencies_cm-1": [30, 47, 52, 54, 74, 77, 93, 106, 115, 119, 125, 244, 259, 270, 284, 299, 306, 313, 369, 375, 427, 434, 449, 484, 552, 571, 656], "highest_polar_longitudinal_frequency_cm-1": 661}, "ground_state": {"method": "r²SCAN", "program": "dft", "energy_above_hull_meV_per_atom": 0, "magnetic_order": "none"}, "notes_on_the_results": {"notes": ["Of the 16.2 that the ions add to the mean permittivity, 5.81 comes from the vibration at 56 cm⁻¹ (kinetic energy 59% Pb, 23% F and 17% Ta), 3.76 from that at 67 cm⁻¹ (56% Pb, 28% F and 16% Ta) and 2.63 from that at 80 cm⁻¹ (45% Pb, 44% F and 11% Ta). The polar vibrations' mean frequency, weighted by what each adds and taken over inverse squares, is 71 cm⁻¹.", "The lowest optical vibration's kinetic energy is 87% F and 12% Ta, and the highest one's 100% F.", "The structure's symmetry forbids piezoelectricity."]}, "run_times": {"this_property": ["r²SCAN DFPT Γ-point phonons, permittivity and Born charges with their ground state (18 atoms, 40 k-points, further k-points of its own for the field's response): 39 s on 16 vCPUs (AMD EPYC)."]}}